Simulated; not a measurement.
{"material": "A free film of polar orthorhombic (Pca2₁) HfO2 with (001) faces, 6 layers of cations thick, in a 1×2 cell, at its crystal's own lattice, with 2 × (OH⁻ added on the polarisation's positive face and H⁺ added on its negative one) in the cell, doped with 1 × (1 Nb for Hf and 1 N for O) in the cell", "series": ["A free film of polar orthorhombic (Pca2₁) HfO2 with (001) faces, 6 layers of cations thick, in a 1×2 cell, at its crystal's own lattice, with 2 × (OH⁻ added on the polarisation's positive face and H⁺ added on its negative one) in the cell, doped with 1 × (a dopant's neutral group) in the cell. What changes is the dopant.", "A free film of HfO2, 6 layers of cations thick, with 4 in each, at its crystal's own lattice, doped with 1 × (1 Nb for Hf and 1 N for O) in the cell. What changes is the phase and its face.", "A free film of a compound in the phase polar orthorhombic (Pca2₁) with (001) faces, 6 layers of cations thick, in a 1×2 cell, at its crystal's own lattice, with 2 × (OH⁻ added on the polarisation's positive face and H⁺ added on its negative one) in the cell, doped with 1 × (1 Nb for the host's cation and 1 N for O) in the cell. What changes is the compound."], "method": "Plane-wave PAW DFT in VASP 6.6.1, with static nuclei and a 600 eV cutoff, on a neutral periodic film of Hf23NbO49H4N with 14 Å of vacuum and a dipole correction. It was cut from the crystal's r²SCAN+rVV10 structure (indexed on a cell of 5.225, 5.015 and 5.038 Å at 90.0°, 90.0° and 90.0°), with a face of 5.015 × 10.449 Å at 90.0°. Energies are on a 2×1 k-mesh that is shifted off Γ. Levels are on a 2×1 one with Γ, which can miss a band's edge, and so are HSE06's energies, as differences from r²SCAN+rVV10's. One-shot HSE06 is HSE06's energy and levels on r²SCAN+rVV10's orbitals, without self-consistency. There is no vibrational energy, substrate or electrode. The cell has 24 cation sites, 4 in each layer, so the dopants aren't dilute. At each depth the learned potential PET-MAD, with an electrostatic term of ours, searched their sites and surroundings, from the undoped film's r²SCAN+rVV10 structure. The dopants stay in the named layers of cations, or for an anion beside them, and anything that only balances their charge may lie about a layer further. The middle is only 2 layers under a face's, so it isn't the bulk. It is both central layers, which dopants may share, so the sign of the vacuum's step there can depend on which the search took. The faces' water and hydroxyls start as in the undoped film. Their protons may move, and their O may be replaced or taken, but they weren't otherwise searched again. A vacancy is the undoped film's site that ends empty, so one at an adsorbed water's or hydroxyl's place means that this has filled the vacancy in the lattice. r²SCAN+rVV10 relaxed the lowest few, with every atom free and steps from PET-MAD, and the other functionals' values are single points on the lowest that keeps the phase, or failing that the lowest. For the solution energy the undoped film takes up 1 cation of monoclinic NbON and gives off 1 cation of monoclinic HfO2. By our own mark, a doped film keeps its phase if the bonds of the half of its cations that lie furthest from the dopants are, as vectors, within 0.16 Å of the undoped film's on average.", "known_errors": ["r²SCAN+rVV10's segregation energies, against 4 estimated from annealed surfaces (Y in ZrO2 and Al2O3, Ca in MgO and Mg in Al2O3): 143% off on average (our mark is 50%), and 3 are too large in size; 4 of 4 have the right sign. This missed our marks. Their trends across dopants, and the solution energies, are unchecked.", "The crystals' ionisation energies in HSE06, one-shot or self-consistent, against 9 from photoemission on oxides and GaN: 7% off on average (our mark is 10%), and 3 are too large in size; the changes between them are 71% off (mark 50%), and 24 of 27 go the right way. This missed our marks.", "A search with twice the effort, from another seed, found a lower form, by over 0.05 eV a cell, in 3 of 35 of the dopants' depths that keep their phase. The largest gain was 1.05 eV a cell, or 70% of their mean solution energy.", "With hydrogen on the faces, the levels depend on which of several nearly tied arrangements is lowest. In 33 of our first 94 watered films with several forms, those within 0.1 eV of each other differed by over 0.5 eV in the vacuum's step, and by up to 1.9 eV, or 30% of an ionisation energy.", "In PBEsol, Quantum ESPRESSO's energies for each area differ from VASP's by 1.1% on average, in 82 of our bare films.", "On average over the 348 of our bare HfO2 films that had both, one-shot HSE06 differs from self-consistent HSE06 by 0.3% in the energy for each area, +0.05 eV (+0.6%) in the ionisation energy and +0.13 eV (+2.5%) in the gap.", "Another code, our DFT code, with its own PAW files, puts the polar, antipolar and tetragonal crystals' r²SCAN+rVV10 energies over the monoclinic's within 2.1 meV per cation of VASP's, and within 3.5%.", "A dopant's own empty level may be further off. One-shot gaps are wider than self-consistent ones by 10% in TiO2, 32% in CeO2, and within 5% of them in our other compounds that had both.", "A doped film often has several nearly tied forms, and which is lowest can change the vacuum's step by 1 eV, or as much as its whole size."], "doubts": ["Some of these results are doubtful; see the notes after them."], "thickness_at_the_crystal's_density_nm": 1.51, "the_polarisation's_positive_face": "bottom", "segregation_energy_eV_per_Nb": {"about": "The film's energy with the dopants there, over that with them in its middle.", "in the top layer": {"r²SCAN+rVV10": -1.368, "r²SCAN": -1.393, "PBEsol": -1.235, "LDA": -1.187, "one-shot HSE06": -1.339, "methods_agree_on_the_sign": "yes"}, "in the bottom layer": {"r²SCAN+rVV10": -1.492, "r²SCAN": -1.516, "PBEsol": -1.316, "LDA": -1.259, "one-shot HSE06": -1.481, "methods_agree_on_the_sign": "yes"}}, "about_the_edges": "Against the vacuum beside each face. The film's own edges are its last filled and first empty levels, wherever in the film they lie.", "the_undoped_film's_own_edges_eV": {"r²SCAN+rVV10": {"top": {"ionisation_energy": 5.83, "electron_affinity": 1.64}, "bottom": {"ionisation_energy": 6.91, "electron_affinity": 2.72}, "gap": 4.19}, "one-shot HSE06": {"top": {"ionisation_energy": 6.58, "electron_affinity": 1.32}, "bottom": {"ionisation_energy": 7.66, "electron_affinity": 2.4}, "gap": 5.26}}, "about_the_sites": "Coordinations are Hoppe's effective ones, with their weighted bond lengths, and charges are Bader's.", "with_the_dopants": {"in the top layer": {"search": "PET-MAD relaxed 909 starts, of which 0 left the phase, and r²SCAN+rVV10 relaxed 7. Of PET-MAD's starts, 3 came from the forms that like dopants or hosts take. The others ended +0.14, +0.22, +0.29, +0.71, +0.85 and +0.86 eV from this one.", "r²SCAN+rVV10_change_in_the_bonds_far_from_them_A": 0.0, "that_change_in_each_layer_from_the_top_A": [0.11, 0.05, 0.01, 0.0, 0.0, 0.0], "solution_energy_eV_per_Nb": {"r²SCAN+rVV10": -0.805, "r²SCAN": -0.846, "PBEsol": -0.684, "LDA": -0.607, "one-shot HSE06": -0.764, "methods_agree_on_the_sign": "yes"}, "change_from_the_undoped_film_in_the_top's_vacuum_over_the_bottom's_eV": {"r²SCAN+rVV10": 1.11, "r²SCAN": 1.11, "PBEsol": 1.08, "LDA": 1.1}, "the_film's_own_edges_eV": {"r²SCAN+rVV10": {"top": {"ionisation_energy": 6.92, "electron_affinity": 2.96}, "bottom": {"ionisation_energy": 6.9, "electron_affinity": 2.93}, "gap": 3.97}, "one-shot HSE06": {"top": {"ionisation_energy": 7.67, "electron_affinity": 2.46}, "bottom": {"ionisation_energy": 7.65, "electron_affinity": 2.43}, "gap": 5.21}}, "r²SCAN+rVV10_sites": [{"what": "Nb", "depth_under_the_top_layer_A": -0.17, "coordination": 3.9, "bond_A": 1.885, "bader_charge_e": 2.7}, {"what": "N", "depth_under_the_top_layer_A": -1.35, "distances_to_those_before_A": [3.85], "as": "1 NH2 on 2 cations at 2.30 Å, -0.63 e"}]}, "in the middle": {"search": "PET-MAD relaxed 585 starts, of which 0 left the phase, and r²SCAN+rVV10 relaxed 3. Of PET-MAD's starts, 2 came from the forms that like dopants or hosts take. The others ended +0.01 and +0.06 eV from this one.", "r²SCAN+rVV10_change_in_the_bonds_far_from_them_A": 0.02, "that_change_in_each_layer_from_the_top_A": [0.02, 0.03, 0.06, 0.05, 0.01, 0.01], "solution_energy_eV_per_Nb": {"r²SCAN+rVV10": 0.563, "r²SCAN": 0.547, "PBEsol": 0.551, "LDA": 0.58, "one-shot HSE06": 0.576, "methods_agree_on_the_sign": "yes"}, "change_from_the_undoped_film_in_the_top's_vacuum_over_the_bottom's_eV": {"r²SCAN+rVV10": -0.14, "r²SCAN": -0.14, "PBEsol": -0.13, "LDA": -0.13}, "the_film's_own_edges_eV": {"r²SCAN+rVV10": {"top": {"ionisation_energy": 5.21, "electron_affinity": 1.84}, "bottom": {"ionisation_energy": 6.43, "electron_affinity": 3.06}, "gap": 3.37}, "one-shot HSE06": {"top": {"ionisation_energy": 5.81, "electron_affinity": 1.32}, "bottom": {"ionisation_energy": 7.03, "electron_affinity": 2.55}, "gap": 4.49}}, "r²SCAN+rVV10_sites": [{"what": "Nb", "depth_under_the_top_layer_A": 5.13, "coordination": 5.9, "bond_A": 2.036, "bader_charge_e": 2.75}, {"what": "N", "depth_under_the_top_layer_A": 6.24, "distances_to_those_before_A": [1.97], "as": "1 N on 4 cations at 2.14 Å, -1.57 e"}]}, "in the bottom layer": {"search": "PET-MAD relaxed 1007 starts, of which 0 left the phase, and r²SCAN+rVV10 relaxed 3. Of PET-MAD's starts, 2 came from the forms that like dopants or hosts take. The others ended +0.25 and +0.75 eV from this one.", "r²SCAN+rVV10_change_in_the_bonds_far_from_them_A": 0.01, "that_change_in_each_layer_from_the_top_A": [0.0, 0.0, 0.01, 0.02, 0.05, 0.14], "solution_energy_eV_per_Nb": {"r²SCAN+rVV10": -0.929, "r²SCAN": -0.968, "PBEsol": -0.765, "LDA": -0.679, "one-shot HSE06": -0.905, "methods_agree_on_the_sign": "yes"}, "change_from_the_undoped_film_in_the_top's_vacuum_over_the_bottom's_eV": {"r²SCAN+rVV10": 0.41, "r²SCAN": 0.4, "PBEsol": 0.4, "LDA": 0.42}, "the_film's_own_edges_eV": {"r²SCAN+rVV10": {"top": {"ionisation_energy": 5.87, "electron_affinity": 1.8}, "bottom": {"ionisation_energy": 6.54, "electron_affinity": 2.47}, "gap": 4.07}, "one-shot HSE06": {"top": {"ionisation_energy": 6.59, "electron_affinity": 1.32}, "bottom": {"ionisation_energy": 7.27, "electron_affinity": 1.99}, "gap": 5.28}}, "r²SCAN+rVV10_sites": [{"what": "Nb", "depth_under_the_top_layer_A": 12.5, "coordination": 4.8, "bond_A": 1.938, "bader_charge_e": 2.79}, {"what": "N", "depth_under_the_top_layer_A": 14.02, "distances_to_those_before_A": [4.52], "as": "1 NH2 on 2 cations at 2.25 Å, -0.60 e"}]}}, "r²SCAN+rVV10_structure_with_the_dopants_in_the_bottom_layer": {"cell_A": [[5.015, 0.0, 0.0], [0.0, 10.449, 0.0], [0.0, 0.0, 31.0]], "fractional_positions": {"H": "0.4269 0.6384 0.7745; 0.4727 0.1224 0.7744; 0.6642 0.4420 0.2439; 0.4180 0.3514 0.2255", "O": "0.9722 0.9014 0.7453; 0.4472 0.6612 0.7447; 0.4566 0.1086 0.7439; 0.5011 0.3833 0.7424; 0.9134 0.6714 0.6870; 0.9437 0.1675 0.6864; 0.0471 0.4211 0.6858; 0.4911 0.8694 0.6741; 0.9875 0.9068 0.6639; 0.4518 0.6111 0.6627; 0.4642 0.1165 0.6625; 0.5359 0.3645 0.6611; 0.9250 0.5700 0.6034; 0.0816 0.3146 0.6020; 0.9438 0.0702 0.5983; 0.0799 0.8093 0.5961; 0.5585 0.8829 0.5857; 0.5512 0.3811 0.5821; 0.4690 0.6333 0.5820; 0.4705 0.1318 0.5815; 0.0916 0.4395 0.5233; 0.9303 0.1867 0.5203; 0.0922 0.9364 0.5201; 0.9429 0.6825 0.5183; 0.5543 0.3692 0.5011; 0.4656 0.1184 0.5009; 0.5605 0.8686 0.5008; 0.4750 0.6192 0.5000; 0.0919 0.3136 0.4448; 0.9233 0.0584 0.4424; 0.1045 0.8079 0.4405; 0.9244 0.5604 0.4395; 0.4554 0.1281 0.4207; 0.5423 0.3825 0.4203; 0.4661 0.6307 0.4176; 0.5668 0.8791 0.4171; 0.8904 0.2044 0.3721; 0.0988 0.9389 0.3661; 0.0824 0.4451 0.3634; 0.9347 0.6904 0.3625; 0.4279 0.1280 0.3415; 0.5321 0.3712 0.3382; 0.5506 0.8809 0.3323; 0.4696 0.6254 0.3318; 0.8987 0.0651 0.3033; 0.0305 0.3107 0.2878; 0.1147 0.8331 0.2823; 0.9318 0.5797 0.2777; 0.4316 0.0917 0.2619", "Hf": "0.1898 0.7845 0.7093; 0.7487 0.0083 0.7042; 0.6865 0.5048 0.7028; 0.2960 0.2663 0.7025; 0.7469 0.7393 0.6270; 0.7407 0.2300 0.6214; 0.2681 0.4861 0.6209; 0.2689 0.9799 0.6209; 0.7386 0.5184 0.5419; 0.2775 0.2659 0.5409; 0.7449 0.0168 0.5405; 0.2804 0.7653 0.5402; 0.2710 0.4860 0.4618; 0.7381 0.2307 0.4599; 0.2771 0.9815 0.4597; 0.7516 0.7328 0.4595; 0.2586 0.2688 0.3831; 0.7193 0.5127 0.3793; 0.3001 0.7716 0.3783; 0.7425 0.0259 0.3780; 0.8000 0.7364 0.3055; 0.2226 0.4684 0.3001; 0.6764 0.2309 0.2967", "Nb": "0.2398 0.9976 0.3014", "N": "0.5086 0.3847 0.2526"}}, "notes_on_the_results": {"doubts": ["With the host's own atoms put back, the film with the dopants in the bottom layer relaxes in PET-MAD to 0.65 eV over the undoped film, so its values probably include a lasting rearrangement of the host or its protons."]}, "run_times": ["a crystal's r²SCAN+rVV10 relaxation in VASP, with steps from PET-MAD, 2 runs (12 atoms): 430 to 574 s each on 8 vCPUs (AMD EPYC).", "a search of the faces with the learned potential PET-MAD, 4 runs (36 to 78 atoms): 380 to 760 s each on 16 vCPUs (AMD EPYC, Intel Xeon).", "a film's r²SCAN+rVV10 relaxation in VASP, with steps from PET-MAD, 16 runs (78 atoms): 844 to 1,520 s each on 16 vCPUs (AMD EPYC, Intel Xeon).", "a search of the dopants' sites with the learned potential PET-MAD, 16 runs (78 atoms): 160 to 1,606 s each on 32 vCPUs (AMD EPYC, Intel Xeon).", "a search of the dopants' sites with the learned potential PET-MAD, 5 runs (78 atoms): 22 to 153 s each on 8 vCPUs (AMD EPYC, Intel Xeon).", "a film's single points in VASP, in r²SCAN+rVV10, r²SCAN, PBEsol and the LDA, with Bader's charges by critic2, 4 runs (78 atoms): 1,553 to 2,333 s each on 16 vCPUs (AMD EPYC).", "a film's one-shot HSE06 single point in VASP, after one in r²SCAN+rVV10, 4 runs (78 atoms): 570 to 1,286 s each on 32 vCPUs (AMD EPYC, Intel Xeon).", "a crystal's single points in VASP, in r²SCAN+rVV10, r²SCAN, PBEsol and the LDA, with Bader's charges by critic2, 2 runs (12 to 24 atoms): 319 to 327 s each on 8 vCPUs (AMD EPYC).", "a crystal's one-shot HSE06 single point in VASP, after one in r²SCAN+rVV10, 3 runs (12 to 24 atoms): 135 to 200 s each on 8 vCPUs (AMD EPYC).", "a crystal's r²SCAN+rVV10 relaxation in VASP, with steps from PET-MAD (12 atoms): 473 s on 16 vCPUs (AMD EPYC).", "a crystal's single points in VASP, in r²SCAN+rVV10, r²SCAN, PBEsol and the LDA, with Bader's charges by critic2 (12 atoms): 176 s on 16 vCPUs (AMD EPYC)."]}